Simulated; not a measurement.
{"formula": "CaAg", "space_group": "Cmcm", "property": "surface energy and work function", "of": {"face": "(1 1 0)", "termination": "Ca, with Ag at 1.10 Å beneath it as cut"}, "method": {"name": "r²SCAN on a slab", "program": "dft", "known_error": "In our r²SCAN tests, work functions were 0.2 eV too low on average and up to 0.7 (37 faces of 16 crystals), and five elements' mean surface energies within 21% of measurement; compounds' are untested."}, "notes": ["The surface stress is rough: in our test on one face of a metal, it went from 0.8 to 1.9 N/m with the mesh and the thickness.", "The cut breaks 21.6 Ca–Ag (3.18 to 3.19 Å) and 7.2 Ca–Ca (3.94 Å) bonds per nm², for the two new faces together.", "The slab is bare and stoichiometric. A learned potential (PET-OMat) chose its cut and starting positions, from which r²SCAN relaxed it. A reconstruction may have been missed, and no other thickness was tried."], "structure": {"cell": {"a": 4.103, "b": 11.287, "c": 4.63}, "sites": [["Ca", "4c", 0, 0.1416, 0.25], ["Ag", "4c", 0, 0.4267, 0.25]], "relaxed_in": "r²SCAN", "starting_structure": "a measured one from the Crystallography Open Database", "slab": {"atoms": 16, "thickness_A": 15.4, "surface_cell": {"a": 4.63, "b": 6.0, "gamma": 90.0}}}, "values": {"surface_energy_J_per_m2": 0.76, "work_function_eV": 2.56, "tensile_surface_stress_averaged_over_directions_N_per_m": 0.6, "outer_atoms_move_out_from_slab_middle_A": {"Ca": -0.19}}, "ground_state": {"method": "r²SCAN", "program": "dft", "energy_above_hull_meV_per_atom": 0, "magnetic_order": "none"}, "notes_on_the_results": {"notes": ["Another cut of this face gives 0.84 J/m²."]}, "run_times": {"this_property": ["The learned potential PET-OMat, first guess at the structure, which DFT may not use (4 atoms): 8 s on 4 vCPUs (AMD EPYC).", "The learned potential PET-OMat, screening and relaxations of candidate slabs, 3 runs (at most 112 atoms): from 18 s (1 face) to 65 s (12 faces) on 16 vCPUs (Intel Xeon), summing to 1.7 min.", "r²SCAN relaxation in a fixed cell, 4 runs (cell with vacuum): from 10 s (12 atoms, 81 k-points, 3 steps) to 20 s (16 atoms, 48 k-points, 4 steps) on 16 vCPUs (AMD EPYC), summing to 59 s.", "r²SCAN single point, 4 runs (cell with vacuum): from 15 s (12 atoms, 168 k-points) to 18 s (12 atoms, 196 k-points) on 16 vCPUs (AMD EPYC), summing to 66 s.", "r²SCAN single point, 3 runs (4 atoms): from 24 s (14×14×14 k-mesh) to 42 s (2,016 k-points) on 4 vCPUs (AMD EPYC), summing to 91 s.", "Together these used 67 vCPU-minutes.", "These runs were for 4 cuts of its faces together."]}}